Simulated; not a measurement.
{"formula": "Cu2Mg(PO4)2", "space_group": "P1", "property": "Bader charges", "method": {"name": "r²SCAN+U (U = 3 eV on Cu), with Bader's analysis of the density", "program": "our DFT code", "known_error": "In our tests on over 100 crystals, our DFT code's and VASP's mean charges of an element differed by 0.01 e in the median, and by about 0.3 e at most, in perchlorates, where our DFT code's match a calculation with all the electrons."}, "notes": ["Sites are numbered by element in the order of the structure's list, and are given only where an element's atoms differ by 0.05 e or more.", "A Bader charge is not an oxidation state: in a salt it's usually smaller, and in an alloy it also counts how the atoms share the space.", "Our own script averages the atoms' charges, and gives any maximum of the density on a bond between two like atoms of a non-metal or metalloid to those atoms.", "The remaining notes are on the crystal's structure and ground state.", "In our tests on ten oxides and oxychlorides of divalent Cu, the gap in r²SCAN with a U missed measured ones by 0.4 eV on average, and was from 1.0 too narrow to 0.4 too wide.", "r²SCAN+U can choose the wrong magnetic order, or give one to a crystal that really has none."], "structure": {"cell": {"a": 4.847, "b": 5.269, "c": 6.296, "alpha": 71.87, "beta": 87.07, "gamma": 68.68}, "sites": [["Cu", "1a", 0, 0, 0], ["Cu", "1a", 0.2823, 0.2273, 0.3097], ["Mg", "1a", 0.5661, 0.4753, 0.622], ["P", "1a", 0.6423, 0.5784, 0.0908], ["P", "1a", 0.9233, 0.8716, 0.5384], ["O", "1a", 0.0469, 0.0015, 0.3123], ["O", "1a", 0.132, 0.5687, 0.6522], ["O", "1a", 0.4336, 0.8825, 0.9731], ["O", "1a", 0.5182, 0.449, 0.3139], ["O", "1a", 0.6139, 0.87, 0.4871], ["O", "1a", 0.67, 0.382, 0.9461], ["O", "1a", 0.8935, 0.0722, 0.6808], ["O", "1a", 0.9507, 0.579, 0.1435]], "relaxed_in": "r²SCAN+U (U = 3 eV on Cu)", "starting_structure": "a calculated one from the Materials Project"}, "values": {"mean_charges_e": {"Cu": 1.31, "Mg": 1.78, "P": 3.88, "O": -1.52}, "charges_of_unlike_sites_e": {"Cu1": 1.34, "Cu2": 1.29, "O1": -1.45, "O2": -1.6, "O3": -1.5, "O4": -1.53, "O5": -1.54, "O6": -1.55, "O7": -1.54, "O8": -1.47}, "mean_basin_volumes_Å3": {"Cu": 10.5, "Mg": 5.0, "P": 2.7, "O": 13.8}}, "ground_state": {"method": "r²SCAN+U", "program": "our DFT code", "energy_above_hull_meV_per_atom": 0, "magnetic_order": "antiferromagnetic"}, "run_times": {"this_property": ["Our DFT code, r²SCAN+U single point with Bader charges (26 atoms, 168 k-points, spin-polarised): 88 s on 16 vCPUs (AMD EPYC)."]}}